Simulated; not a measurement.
{"formula": "Sr(N3)2", "space_group": "Fddd", "property": "relaxed structure and ground state", "method": {"name": "r²SCAN+rVV10", "program": "dft", "in_general": "The crystal is relaxed with density functional theory in a plane-wave PAW code, using r²SCAN+rVV10, with spin. That is r²SCAN, a meta-GGA functional, with the nonlocal rVV10 term for dispersion forces. DFT starts from a learned potential's guess (PET-MAD or PET-OMat) where that lies near the starting structure, and from the starting structure too where the guess goes far. A few collinear magnetic orders are tried wherever a moment survives, and the relaxation keeps the starting symmetry unless such an order lowers it. All this is at 0 K, for perfectly ordered crystals, without zero-point energy, spin–orbit coupling or a Hubbard U.", "caveats": ["r²SCAN makes azides too stable beside N₂. In our tests without dispersion, 11 metal azides all came out below their measured formation enthalpies (Gray and Waddington, 1956, Proc. R. Soc. Lond. A 235, 106), by 0.5 to 1.1 eV for each N₃ group. So an azide can seem stable though the real one would release energy by giving off N₂."]}, "notes": ["r²SCAN makes azides too stable beside N₂. In our tests without dispersion, 11 metal azides all came out below their measured formation enthalpies (Gray and Waddington, 1956, Proc. R. Soc. Lond. A 235, 106), by 0.5 to 1.1 eV for each N₃ group. So an azide can seem stable though the real one would release energy by giving off N₂."], "values": {"volume_Å3_per_atom": 14.56, "density_g_per_cm3": 2.8, "formation_energy_eV_per_atom": -0.287, "cohesive_energy_eV_per_atom": 4.68, "band_gap_eV": 4.09, "least_direct_gap_eV": 4.17, "magnetic_order": "none"}, "structure": {"origin_choice": 2, "cell": {"a": 6.08, "b": 11.55, "c": 11.612}, "sites": [["Sr", "8a", 0.125, 0.125, 0.125], ["N", "16g", 0.125, 0.125, 0.5001], ["N", "32h", 0.0192, 0.3078, 0.9984]], "relaxed_in": "r²SCAN+rVV10", "starting_structure": "a measured one from the Crystallography Open Database", "before_relaxation": {"space_group": "Fddd", "origin_choice": 2, "cell": {"a": 6.12, "b": 11.546, "c": 11.826}, "sites": [["Sr", "8a", 0.125, 0.125, 0.125], ["N", "16g", 0.125, 0.125, 0.4996], ["N", "32h", 0.0222, 0.3099, 0.9991]]}}, "measured": ["Measured at an unlisted temperature: a = 6.120 Å, b = 11.546 Å and c = 11.826 Å (Reckeweg and Simon, Zeitschrift für Naturforschung B 58, 1097, 2003; COD 7222771). The relaxed volume is 2.4% smaller. In the measured cell, the relaxed fractional coordinates put every atom within 0.04 Å of its measured place."], "notes_on_the_results": {"notes": ["Relaxed Sr(N₃)₂: space group Fddd, 14 atoms in the primitive cell, 14.56 Å³ per atom, 2.80 g/cm³", "Neighbours: Sr has 8 N (4 at 2.65 and 4 at 2.71 Å) [SrN₈ square antiprism; 4 more N at 3.37 Å]. N1 has 2 N at 1.17 Å (178° apart). N2 has 1 N at 1.17 Å and 2 Sr at 2.65 and 2.71 Å.", "Formation energy: −0.287 eV per atom, from fcc Sr (space group Fm-3m, ferromagnetic in r²SCAN+rVV10, unlike the real metal; the moments lower it by about 8 meV per atom) and N₂ molecules.", "Magnetism: no moments survive from a start with parallel spins.", "Band gap (r²SCAN+rVV10): 4.09 eV, indirect, from the zone-boundary point k = (0.5, 0.5, 0.5) to Γ. The least direct gap is 4.17 eV, at Γ. Here k is in the reciprocal axes of the conventional cell."]}, "run_times": {"this_calculation": ["r²SCAN+rVV10 single point, 2 runs (14 atoms): 13 s (45 k-points, spin-polarised) and 22 s (6×6×6 k-mesh) on 4 vCPUs (AMD EPYC).", "r²SCAN+rVV10 relaxation (14 atoms, 45 k-points, 6 steps): 20 s on 4 vCPUs (AMD EPYC).", "r²SCAN+rVV10 single point with band energies (14 atoms, 45 k-points, bands at 57 k-points): 14 s on 16 vCPUs (Intel Xeon).", "r²SCAN+rVV10 single point with band energies (14 atoms, 45 k-points, bands at 12 k-points): 4 s on 4 vCPUs (AMD EPYC).", "Together these used 7.7 vCPU-minutes."]}}